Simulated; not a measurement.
{"formula": "Ga2TeSeS", "space_group": "Cc", "property": "Bader charges", "method": {"name": "r²SCAN+rVV10, with Bader's analysis of the density", "program": "our DFT code", "known_error": "In our tests on over 100 crystals, our DFT code's and VASP's mean charges of an element differed by 0.01 e in the median, and by about 0.3 e at most, in perchlorates, where our DFT code's match a calculation with all the electrons."}, "notes": ["Sites are numbered by element in the order of the structure's list, and are given only where an element's atoms differ by 0.05 e or more.", "A Bader charge is not an oxidation state: in a salt it's usually smaller, and in an alloy it also counts how the atoms share the space.", "Our own script averages the atoms' charges, and gives any maximum of the density on a bond between two like atoms of a non-metal or metalloid to those atoms.", "The values leave out spin–orbit coupling.", "The remaining notes are on the crystal's structure and ground state.", "The gap in r²SCAN+rVV10 is typically 20 to 30% too narrow, by our tests."], "values": {"mean_charges_e": {"Ga": 1.01, "Te": -0.43, "Se": -0.73, "S": -0.86}, "charges_of_unlike_sites_e": {"Ga1": 1.06, "Ga2": 0.97}, "mean_basin_volumes_Å3": {"Ga": 15.1, "Te": 38.0, "Se": 32.0, "S": 31.5}}, "structure": {"cell": {"a": 11.7, "b": 6.903, "c": 7.631, "beta": 121.27}, "sites": [["Ga", "4a", 0, 0.0535, 0], ["Ga", "4a", 0.1623, 0.386, 0.5061], ["Te", "4a", 0.0105, 0.4183, 0.1072], ["Se", "4a", 0.3606, 0.412, 0.1233], ["S", "4a", 0.1977, 0.0896, 0.6377]], "relaxed_in": "r²SCAN+rVV10", "starting_structure": "a calculated one from the Open Quantum Materials Database"}, "ground_state": {"method": "r²SCAN+rVV10", "program": "our DFT code", "energy_above_hull_meV_per_atom": 37, "magnetic_order": "none"}, "run_times": {"this_property": ["Our DFT code, r²SCAN+rVV10 single point with Bader charges (10 atoms, 144 k-points): 64 s on 4 vCPUs (AMD EPYC)."]}}